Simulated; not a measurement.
{"formula": "K(F2)2(HF2)", "space_group": "C2/m", "property": "relaxed structure and formation energy", "method": {"name": "r²SCAN", "program": "dft", "known_error": "On oxides and halides in our tests, it missed measured formation enthalpies by 0.07 eV per atom and volumes by 1% on average. Its competing phases and elements may have used any of our builds. Put on one zero, their energies agreed within 0.13 meV per atom in nine of ten, but about one magnetic run in fifty ended in another state."}, "notes": ["The hull is built from a list of measured and predicted phases of these elements, in the same method. Most of those were relaxed by a learned potential and then loosely by DFT, which in a few left the potential's cell as it was.", "A label such as F1 counts that element's sites, in the structure's order.", "The formation energy is relative to bcc K, H₂ molecules and F₂ molecules.", "The gap of a halide in r²SCAN is typically 25 to 35% too narrow, by our tests."], "structure": {"cell": {"a": 11.621, "b": 4.098, "c": 5.482, "beta": 112.45}, "sites": [["K", "2a", 0, 0, 0], ["H", "2d", 0, 0.5, 0.5], ["F", "4i", 0.1865, 0, 0.698], ["F", "4i", 0.3102, 0, 0.6984], ["F", "4i", 0.4959, 0, 0.2896]], "relaxed_in": "r²SCAN", "before_relaxation": {"source": "a calculated one from the Alexandria database", "space_group": "C2/m", "cell": {"a": 11.407, "b": 4.174, "c": 5.629, "beta": 109.79}, "sites": [["K", "2a", 0, 0, 0], ["H", "2d", 0, 0.5, 0.5], ["F", "4i", 0.1928, 0, 0.7178], ["F", "4i", 0.323, 0, 0.7093], ["F", "4i", 0.4936, 0, 0.2917]]}}, "values": {"formation_energy_eV_per_atom": -1.211, "energy_above_hull_meV_per_atom": 27, "cohesive_energy_eV_per_atom": 2.27, "band_gap_eV": 3.17, "gap_is_direct": false, "least_direct_gap_eV": 3.2, "density_g_per_cm3": 2.12, "volume_Å3_per_atom": 15.08, "magnetic_order": "none", "dimensions_of_bonding": 3, "is_polar": false, "nearest_neighbours_Å": {"H–F": 1.14, "F–F": 1.44, "K–F": 2.6}, "neighbours": {"K": "10 F (4 at 2.60, 4 at 3.00 and 2 at 3.19 Å) [2 more F at 3.61 Å]", "H": "2 F at 1.14 Å (180° apart)", "F1": "1 F at 1.44 Å and 1 K at 3.19 Å", "F2": "1 F at 1.44 Å and 2 K at 3.00 Å", "F3": "1 H at 1.14 Å and 2 K at 2.60 Å (K–F–K 104°)"}, "lowest_mixture_of_other_formulas": [{"formula": "F2", "space_group": "C2/c", "share_of_atoms": 0.5, "formation_energy_eV_per_atom": -0.048, "structure_is_from": "the Materials Project"}, {"formula": "KHF2", "space_group": "I4/mcm", "share_of_atoms": 0.5, "formation_energy_eV_per_atom": -2.428, "structure_is_from": "the Materials Project"}], "energy_above_that_mixture_meV_per_atom": 27}, "notes_on_the_results": {"notes": ["DFT reaches this structure both by itself and after a learned potential has taken the relaxation's first steps. No distortion of lower symmetry was looked for, except any that an order of spins or orbitals brings, so the crystal may be unstable against one.", "Another structure of this formula, one from Alexandria in space group P-1, lies 7 meV per atom below the crystal. That structure has a formation energy of −1.218 eV per atom and 15.0 Å³ per atom, and is listed with 8 atoms in its primitive cell. On its own mesh of k-points, that structure's gap is 3.1 eV in r²SCAN.", "No moments survive from a start with parallel spins.", "The band gap is indirect, from the zone-boundary point k = (0, 0, 0.5) to the zone-boundary point k = (1, 0, 0). The least direct gap lies at the zone-boundary point k = (1, 0, 0). Here k is in the reciprocal axes of the conventional cell."]}, "run_times": {"relaxation_and_ground_state": ["The learned potential PET-MAD, first guess at the structure, which DFT may not use (8 atoms): 15 s on 4 vCPUs (AMD EPYC).", "r²SCAN single point, 2 runs (8 atoms, spin-polarised): 12 s (100 k-points) and 12 s (80 k-points) on 4 vCPUs (Intel Xeon).", "r²SCAN relaxation, 4 runs (8 atoms): from 12 s to 22 s (both of those: 48 k-points, 8 steps) on 4 vCPUs (Intel Xeon), summing to 70 s.", "r²SCAN relaxation (8 atoms, 315 k-points, 2 steps): 5 s on 16 vCPUs (Intel Xeon).", "r²SCAN single point with band energies, 3 runs (8 atoms, 100 k-points): from 7 s (bands at 21 k-points) to 12 s (bands at 141 k-points) on 4 vCPUs (Intel Xeon), summing to 26 s.", "Together these used 10 vCPU-minutes."]}}